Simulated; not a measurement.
{"material": "Fm-3m Cu(100) on Im-3m Ra(100)", "family": "joints between two conductors", "design": {"substrate": "Ra", "film": "Cu", "fit": 1}, "method": "One abrupt interface between two stoichiometric slabs in vacuum, at 0 K, with the film strained to the substrate. Indices are on the axes of each space group's standard setting. Each crystal was relaxed beforehand in r²SCAN+rVV10 in VASP. The learned potential PET-MAD ranked its faces and endings, and with D3 chose the arrangement, and but for magnetic metals and some other magnets set the film's thinning and inner displacements and each slab's far face, which DFT holds as they are. r²SCAN+rVV10 in our DFT code (PAW, 480 eV, dipole correction) relaxed up to 6 Å on each side of the interface, and the same atoms of each slab alone, for up to three pairs of endings. The values are those of the pair with the highest work of separation less the cost of its two cuts, which is the potential's less what the bare slabs gain in DFT.", "check_against_measurements": {"summary": "The works were compared with published values for 30 pairs. The 6 pairs of solid elements, whose values rest on estimated surface energies, were 0.27 J/m² off (root mean square), but the 24 of a metal on a carbide, nitride or boride, mostly measured as liquid drops and then raised by 28% (the median by which the solid metals' calculated surface energies exceed their liquids' measured surface tensions), were 1.3 J/m² too high on average, and their differences hardly beat predicting none (1.15 against 1.26 J/m²). The work functions of 41 faces, nearly all of elements, were 0.31 eV off, and 0.11 eV too low on average. Works between other compounds, and the distance, are unchecked. About a fifth of the library was added after this comparison: most of its magnets, ordered alloys and semimetals, every crystal of over 24 atoms, and those with Pr, Nd or a noble gas.", "properties": {"work of separation": {"bar": "missed, with an error in a change of 1.18 J/m², against a bar of 0.45 and 1.44 for predicting no change", "least_change_taken_as_resolved": "1.45 J/m²"}, "contact potential": {"bar": "missed, with an error in a change of 0.41 eV, against a bar of 0.30 and 0.82 for predicting no change", "least_change_taken_as_resolved": "0.45 eV"}}}, "warnings": ["Nothing tests how far the two crystals would react in time, or whether this interface could be grown. Other faces, endings or oxygen contents can give very different values."], "substrate": {"formula": "Ra", "space_group": "Im-3m", "lattice_lengths_A": [5.197, 5.197, 5.197], "face": "(100)", "cells_in_the_ending": 1, "outer_planes_before_relaxing": "Ra, Ra at 2.6 Å", "bare_work_function_eV": 2.37}, "film": {"formula": "Cu", "space_group": "Fm-3m", "lattice_lengths_A": [3.569, 3.569, 3.569], "face": "(100)", "cells_in_the_ending": 1, "outer_planes_before_relaxing": "Cu, Cu at 1.8 Å", "note": "The lattice lengths are the unstrained crystal's, and the bare levels the strained film's.", "bare_work_function_eV": 4.56}, "fit": "4 cells of Cu(100) on 1 of Ra(100), with [01-1] along [001], in 27.0 Å² and 33 atoms; the film is strained by +2.9% and +2.9% in the plane and −4.4% along its normal", "values": {"work_of_separation_J_per_m2": 1.25, "shortest_distance_across_A": 2.97, "contact_potential_eV": 2.18}, "standard_errors": {}, "definitions": {"work_of_separation_J_per_m2": "The energy to part the interface into two relaxed slabs, with the film still strained.", "shortest_distance_across_A": "The shortest distance between an atom of the substrate and one of the film.", "contact_potential_eV": "The film's work function less the substrate's, on the bare faces that join."}, "search": ["the learned potential PET-MAD, with D3's dispersion, relaxed 32 placings, and has a work of separation of 1.39 J/m² for this one"], "other_endings": [], "bonding": "shortest distance across 2.97 Å (Cu–Ra, the film's atom first); contacts within 1.17 times their covalent radii and 0.7 Å of both atoms' shortest: Cu–Ra 14.8 per nm² at 2.97–3.65 Å", "structure": {"cell_A": [[5.197, 0.0, 0.0], [0.0, 5.197, 0.0], [0.0, 0.0, 38.4]], "symbols": "Ra Ra Ra Ra Ra Cu Cu Cu Cu Cu Cu Cu Cu Cu Cu Cu Cu Cu Cu Cu Cu Cu Cu Cu Cu Cu Cu Cu Cu Cu Cu Cu Cu", "substrate_atoms": 5, "positions_from_the_learned_potential_A": [[0.01, 0.02, 7.32], [2.6, 2.61, 10.26], [0.0, 0.0, 12.96], [2.59, 2.59, 15.41], [5.17, 0.0, 18.42], [3.26, 4.46, 31.08], [4.56, 3.16, 29.44], [3.26, 4.46, 27.73], [4.56, 3.16, 26.06], [3.26, 4.47, 24.39], [4.52, 3.13, 22.69], [3.21, 4.45, 21.0], [0.66, 4.46, 31.08], [1.96, 3.16, 29.44], [0.66, 4.46, 27.73], [1.96, 3.16, 26.06], [0.65, 4.46, 24.36], [2.0, 3.13, 22.72], [0.68, 4.44, 21.19], [3.26, 1.86, 31.08], [4.56, 0.56, 29.44], [3.26, 1.86, 27.73], [4.56, 0.56, 26.06], [3.27, 1.85, 24.41], [4.53, 0.59, 22.65], [3.24, 1.86, 20.9], [0.66, 1.86, 31.08], [1.96, 0.56, 29.44], [0.66, 1.86, 27.73], [1.96, 0.56, 26.06], [0.65, 1.86, 24.38], [1.98, 0.6, 22.69], [0.67, 1.91, 21.01]], "relaxed_positions_A": [[0.01, 0.02, 7.32], [2.6, 2.61, 10.26], [0.0, 0.0, 12.96], [2.58, 2.61, 15.47], [5.14, 0.03, 18.36], [3.26, 4.45, 31.13], [4.56, 3.15, 29.49], [3.26, 4.45, 27.78], [4.56, 3.15, 26.11], [3.27, 4.46, 24.4], [4.54, 3.14, 22.68], [3.23, 4.44, 20.97], [0.67, 4.45, 31.13], [1.96, 3.15, 29.49], [0.67, 4.45, 27.78], [1.97, 3.15, 26.11], [0.66, 4.46, 24.38], [1.99, 3.13, 22.71], [0.7, 4.42, 21.12], [3.26, 1.85, 31.13], [4.56, 0.55, 29.49], [3.26, 1.86, 27.78], [4.56, 0.56, 26.11], [3.27, 1.85, 24.42], [4.55, 0.57, 22.65], [3.26, 1.86, 20.9], [0.67, 1.85, 31.13], [1.96, 0.55, 29.49], [0.67, 1.86, 27.78], [1.97, 0.56, 26.11], [0.66, 1.85, 24.4], [1.99, 0.58, 22.68], [0.68, 1.9, 20.98]], "largest_force_eV_per_A": 0.031}, "run_times": ["structure search with the learned potential PET-MAD and D3 (33 atoms): 51 s on 16 vCPUs (Intel Xeon).", "r²SCAN+rVV10 relaxation of a slab in our DFT code, 2 runs (5 to 33 atoms): 82 to 503 s each on 16 vCPUs (Intel Xeon).", "r²SCAN+rVV10 single point of a slab in our DFT code, 2 runs (5 to 33 atoms): 13 to 343 s each on 16 vCPUs (AMD EPYC, Intel Xeon).", "r²SCAN+rVV10 relaxation of a slab in our DFT code (28 atoms): 56 s on 16 vCPUs (Intel Xeon).", "r²SCAN+rVV10 single point of a slab in our DFT code (28 atoms): 32 s on 16 vCPUs (Intel Xeon)."]}